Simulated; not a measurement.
{"formula": "Ba3Lu4O9", "space_group": "R32", "property": "point defect", "of": {"defect": "interstitial O"}, "method": {"name": "r²SCAN supercell at one k-point, searched from several starting structures in PBEsol, corrected for its size, and set against HSE06's band edges", "program": "VASP 6.6.1, with our DFT code for the band edges and the permittivity, and pydefect 0.10.1 for the correction", "known_error": "This sort of defect wasn't checked systematically, but donors' levels deeper than 0.1 eV were 0.4 eV from measured ones on average, and anion vacancies' 0.6 eV; formation energies were 0.5 eV off for Schottky and Frenkel pairs, nearly all in halides, and a like calculation of neutral oxygen vacancies was 0.8 eV off."}, "notes": ["Charges from 0 to −2 were calculated, in a supercell of 64 atoms whose images lie 10.8 Å apart. There, at one mean-value k-point, away from Γ, VASP relaxed ten defect structures with PBEsol, and then, with r²SCAN, the best at each charge that the defect held. A relaxation stops, often at its first step in the second functional, once it is predicted to gain under 4 meV more in the first or 8 meV in the second, and that gain is counted. One that runs out of steps may have up to 50 meV left. The size correction (after Kumagai and Oba) uses a static permittivity of 21 to 58 by axis.", "Each charge's spin was chosen in PBEsol, at a k-point that splits degenerate levels, so a higher one may be the true one. Only its likeliest places were calculated, so a lower one may have been missed. Only the nearest neighbours are listed, so longer bonds may be left out.", "The remaining notes are on the crystal's structure and ground state.", "The gap in r²SCAN is typically 20 to 30% too narrow, by our tests."], "caution": "Some of these results are doubtful; see the notes after them.", "structure": {"cell": {"a": 5.999, "c": 24.889}, "sites": [["Ba", "3a", 0, 0, 0], ["Ba", "6c", 0, 0, 0.4183], ["Lu", "6c", 0, 0, 0.157], ["Lu", "6c", 0, 0, 0.2819], ["O", "9d", 0.5498, 0, 0], ["O", "18f", 0.0121, 0.4611, 0.4436]], "relaxed_in": "r²SCAN", "starting_structure": "a calculated one from the Open Quantum Materials Database"}, "values": {"stable_charges": null, "transition_levels": null, "formation_energy_with_fermi_level_at_valence_band_top_eV": null, "formation_energy_with_fermi_level_in_mid_gap_eV": null}, "ground_state": {"method": "r²SCAN", "program": "our DFT code", "energy_above_hull_meV_per_atom": 8, "magnetic_order": "none"}, "notes_on_the_results": {"notes": ["The band edges are HSE06's, by our DFT code, 4.7 eV apart. Aligned by the mean electrostatic potential, HSE06's valence-band top lies 0.97 eV below r²SCAN's, and its conduction-band bottom 0.16 eV above r²SCAN's, whose gap is 3.57 eV with the supercell's settings. Unless it is said below, a deep level stays put while those edges move, so its depth changes by that edge's shift.", "The defect's levels aren't settled, since at a charge of −1 the whole cell rearranged. Started from the same rearrangement, the perfect supercell falls by 0.52 eV in PBEsol, so at the search's rough settings the crystal itself isn't stable.", "The study goes on without counting those runs of the defect, so none of the numbers below is settled. Started from the distortion around one of the defect's states, the perfect supercell falls by 0.51 eV in PBEsol, and each state's energy may hold a gain of that kind. r²SCAN also puts Lu's 4f levels so high that they would take a hole that belongs elsewhere. As the Fermi level rises through the gap, the defect's charge goes from 0 to −2. (0/−2) lies 1.90 eV above the valence-band top and 2.79 eV below the conduction-band bottom. It takes more than one electron at once (negative U), and there the charge −1 lies 0.35 eV higher.", "At a charge of −2, it has 2 Lu at 2.26 Å, 2 Ba at 2.45 Å and 2 O at 2.71 Å. At a charge of 0, it has 1 O at 1.49 Å, and 6 O atoms have moved 0.7 to 0.8 Å off their sites.", "Formation energy, not settled: 0.05 eV with the Fermi level in mid-gap (0.95 eV at the valence-band top and −4.64 eV at the conduction-band bottom), under the conditions of growth that favour the defect most, with a chemical potential, counted from the element at 0 K, of −1.10 eV for O, in equilibrium with O₂ gas at 1000 K and 1 bar. Under the conditions that favour it least, it costs 4.48 eV more. Where the energy is below zero, the defect would form until it had moved the Fermi level.", "At a charge of 0 the defect can capture an electron from the conduction-band bottom, which frees 2.44 eV. Its luminescence isn't settled, since its levels aren't, so these numbers are only for information. The atoms then rearrange, by 17.2 amu^½ Å in mass-weighted distance, and give 2.99 eV to phonons, which is more than that, so it gives off no light. Of that relaxation, 0.38 eV is the correction for the cell's size, mostly for the ions' polarisation beyond it. The motion and its forces are only those within the cell. An atom moves by 1.5 Å or more, so that distance is too long if a like site lies nearer. By the forces that set off that motion, the phonons' mean energy is 38 meV, and so the Huang–Rhys factor is 78. The two states' parabolas cross 0.03 eV up, which is the classical barrier to capture without light. Any error in HSE06's gap passes into these energies. This capture is at the level (0/−1), 2.25 eV above the valence-band top and 2.44 eV below the conduction-band bottom. That isn't among the levels above, since the state at a charge of −1 misses being stable by 0.35 eV where it comes nearest. In that state, with one unpaired electron and 60% of the atoms' spin on one O, it has 2 Lu at 2.29 Å, 2 Ba at 2.53 Å and 2 O at 2.55 to 2.58 Å.", "At a charge of 0 and −1 at least one starting structure didn't settle, or rearranged the whole cell, and is left out. No run was made at a positive charge, since the search stops where PBEsol shows no level of the defect's own for more holes, so such a state isn't ruled out.", "These further numbers aren't settled. Another state at a charge of −1 isn't counted, since the whole cell rearranged. If it is counted, then by r²SCAN's own states, at 0, −1 and −2, (0/−1) lies 1.77 eV above the valence-band top, and (−1/−2) lies 2.03 eV above the valence-band top. A rearranged cell's energy may include the 0.52 eV that the perfect supercell gains too.", "The remaining notes are on the crystal's structure and ground state.", "The crystal lies 8 meV per atom above another structure of this formula, one from the Materials Project in space group R3."]}, "run_times": {"this_property": ["Our DFT code, r²SCAN single point (16 atoms, 49 k-points): 8 s on 4 vCPUs (AMD EPYC).", "Our DFT code, HSE06 single point with band energies (16 atoms, 25 k-points, bands at 4 k-points): 2.3 min on 16 vCPUs (Intel Xeon).", "Our DFT code, r²SCAN single point with band energies (16 atoms, 108 k-points, bands at 4 k-points): 12 s on 4 vCPUs (AMD EPYC).", "Our DFT code, r²SCAN DFPT Γ-point phonons, permittivity and Born charges with their ground state (16 atoms, 49 k-points, further k-points of its own for the field's response): 56 s on 16 vCPUs (AMD EPYC).", "pydefect, finite-size charge corrections, 9 runs: 2 to 4 s each on 4 vCPUs (AMD EPYC), summing to 22 s.", "Its runs, timed or not, include those on the perfect crystal, and any on an element, but not those behind its hull of competing phases."]}}